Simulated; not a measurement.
{"formula": "Bi2GaO5", "space_group": "C2/c", "property": "surface energy and work function", "of": {"face": "(2 0 -1)", "termination": "O, with O at 0.39 Å and Bi at 0.67 Å beneath it as cut"}, "method": {"name": "r²SCAN on a slab", "program": "dft", "known_error": "In our r²SCAN tests, work functions were 0.2 eV too low on average and up to 0.7 (37 faces of 16 crystals), and five elements' mean surface energies within 21% of measurement; compounds' are untested."}, "notes": ["The surface stress is rough: in our test on one face of a metal, it went from 0.8 to 1.9 N/m with the mesh and the thickness.", "The slab is bare and stoichiometric. A learned potential (PET-OMat) chose its cut and starting positions, from which r²SCAN relaxed it, with its middle held. A reconstruction may have been missed, and no other thickness was tried.", "The values leave out spin–orbit coupling."], "caution": "Some of these results are doubtful; see the notes after them.", "values": {"surface_energy_J_per_m2": 0.56, "work_function_eV": null, "tensile_surface_stress_averaged_over_directions_N_per_m": 0.7, "outer_atoms_move_out_from_slab_middle_A": {"O": -0.11}}, "structure": {"cell": {"a": 15.566, "b": 6.98, "c": 10.801, "beta": 122.36}, "sites": [["Bi", "8f", 0.0412, 0.2323, 0.4829], ["Bi", "8f", 0.1418, 0.3858, 0.8462], ["Ga", "8f", 0.1932, 0.1028, 0.3017], ["O", "8f", 0.0082, 0.3653, 0.88], ["O", "8f", 0.0942, 0.0259, 0.1156], ["O", "8f", 0.1335, 0.3068, 0.3359], ["O", "8f", 0.1861, 0.3561, 0.6849], ["O", "8f", 0.2128, 0.0905, 0.9326]], "relaxed_in": "r²SCAN", "starting_structure": "a calculated one from the Alexandria database", "slab": {"atoms": 64, "thickness_A": 15.2, "surface_cell": {"a": 6.98, "b": 9.97, "gamma": 69.5}}}, "ground_state": {"method": "r²SCAN", "program": "dft", "energy_above_hull_meV_per_atom": 87, "magnetic_order": "none"}, "notes_on_the_results": {"notes": ["The crystal has next to no gap, but the slab has one of 0.30 eV, and its Fermi level is taken at the middle of that. So its levels are unreliable, and aren't given as values.", "Relaxed in a learned potential, the crystal itself gains a little by distorting, which may have lowered this surface energy by up to 0.04 J/m².", "The cut breaks 3.1 Bi–O (2.30 Å) and 3.1 Ga–O (1.83 Å) bonds per nm², besides 3.1 Bi–O (2.70 Å) contacts, for the two new faces together.", "The remaining notes are on the crystal's structure and ground state.", "The ground state's Fermi level lies about 0.7 eV below a gap of about 2.3 eV, with 4 holes between them for every 32 atoms.", "By the formula's charges, its Bi has a partly filled s shell, so in the real crystal those ions may split into two valences and open a gap. In our tests BaBiO₃, SrBiO₃ and BiO₂ were metals with one Bi site, but had gaps in lower forms with two."]}, "run_times": {"this_property": ["The learned potential PET-OMat, first guess at the structure, which DFT may not use (32 atoms): 10 s on 4 vCPUs (Intel Xeon).", "The learned potential PET-OMat, screening and relaxations of candidate slabs, 5 runs: from 93 s (at most 112 atoms, 1 face) to 8.5 min (at most 112 atoms, 12 faces) on 16 vCPUs, summing to 17 min.", "r²SCAN relaxation in a fixed cell, 6 runs (64 atoms, cell with vacuum): from 2.1 min (30 k-points, 7 steps) to 7.1 min (24 k-points, 14 steps) on 16 vCPUs, summing to 24 min.", "r²SCAN single point (64 atoms, 56 k-points, cell with vacuum): 6 s on one H100 GPU.", "r²SCAN single point, 9 runs: from 84 s (32 atoms, 8×8×8 k-mesh) to 4.1 min (64 atoms, 64 k-points, cell with vacuum) on 16 vCPUs, summing to 22 min.", "r²SCAN single point with band energies, 4 runs (64 atoms, cell with vacuum): from 1.7 min (40 k-points, bands at 14 k-points) to 5.2 min (64 k-points, bands at 13 k-points) on 16 vCPUs (Intel Xeon), summing to 15 min.", "Together these used 21 vCPU-hours and 6 s of an H100.", "These runs were for 6 cuts of its faces together."]}}